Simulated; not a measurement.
{"formula": "Ag2CuFeF7", "space_group": "C2/c", "property": "a calculation that gave no result", "of": {"calculation": "magnetocrystalline anisotropy", "settings": {"functional": "r2SCAN", "self-consistent": false}}, "method": {"name": "magnetocrystalline anisotropy, for the crystal as relaxed in r²SCAN+U (U = 3 eV on Cu and 2.5 eV on Fe)", "program": "dft"}, "notes": ["The remaining notes are on the crystal's structure and ground state.", "In our tests on five chlorides and bromides, the gap in r²SCAN with a U was up to 1.5 eV too narrow. We have tested no fluoride, whose gap may be several eV too narrow.", "r²SCAN+U can choose the wrong magnetic order, or give one to a crystal that really has none.", "Where Cu is beyond divalent, the gap and the moments can be false: r²SCAN with a U gave both to LaCuO₃, whose films are paramagnetic metals (Wang et al., arXiv:2504.07369, 2025).", "With a U, an order of the d orbitals can distort a crystal far more than it really does."], "structure": {"cell": {"a": 12.622, "b": 7.488, "c": 7.543, "beta": 124.56}, "sites": [["Ag", "4a", 0, 0, 0], ["Ag", "4c", 0.25, 0.25, 0], ["Cu", "4d", 0.25, 0.25, 0.5], ["Fe", "4b", 0, 0.5, 0], ["F", "4e", 0, 0.5705, 0.25], ["F", "8f", 0.1167, 0.3083, 0.1528], ["F", "8f", 0.1411, 0.3363, 0.5957], ["F", "8f", 0.1577, 0.0316, 0.4231]], "relaxed_in": "r²SCAN+U (U = 3 eV on Cu and 2.5 eV on Fe)", "starting_structure": "a guess, made by putting other elements into another crystal's structure, and relaxing or resizing it with learned potentials"}, "ground_state": {"method": "r²SCAN+U", "program": "dft", "energy_above_hull_meV_per_atom": 7, "magnetic_order": "antiferromagnetic"}, "notes_on_the_results": {"notes": ["The anisotropy is not settled, since the spins' response to spin–orbit coupling comes out unstable. An unstable response may be the method's fault, or the calculated collinear order may be no minimum.", "The remaining notes are on the crystal's structure and ground state.", "The crystal's relaxation began in space group Imma with 22 atoms in the primitive cell, and didn't keep that symmetry."]}, "run_times": {"this_calculation": ["r²SCAN single point with force-theorem magnetic anisotropy, stopped by an error, 3 runs (22 atoms, 3×3×3 k-mesh, spin-polarised): 40 to 74 s each on 16 vCPUs (AMD EPYC), summing to 2.6 min."]}}